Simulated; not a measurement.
{"formula": "KAgThS3", "space_group": "Cmcm", "property": "spin–orbit splittings at the band edges", "method": {"name": "r²SCAN with spin–orbit coupling", "program": "dft", "known_error": "In our tests on 11 semiconductors with no atom heavier than tellurium, r²SCAN's split-off energies were typically 5% under the measured ones (in Carrier and Wei, arXiv:cond-mat/0403409), while its gaps are usually too narrow, and its spin splittings have had only one test against measurement (Sakano et al., arXiv:1205.3005)."}, "notes": ["The bands, and so the gap, were made self-consistent with spin–orbit coupling, with no atom moved.", "The crystal has an inversion, which with time reversal keeps every level twofold, so no band's spins are split.", "Coordinates of k are in the reciprocal axes of the conventional cell.", "The remaining notes are on the crystal's structure and ground state.", "r²SCAN+rVV10 puts Cu's and Ag's filled d levels too high, so such a compound's gap is typically 0.6 to 1.1 eV too narrow, and can close."], "values": {"r²SCAN_gap_without_the_coupling_eV": 2.86, "r²SCAN_gap_with_the_coupling_eV": 2.85, "valence_top_at": "Γ", "conduction_bottom_at": "zone-boundary point k = (0, 1, 0)", "valence_spin_splitting_meV": 0, "valence_spin_splitting_coefficient_α_eV_Å": 0, "conduction_spin_splitting_meV": 0, "conduction_spin_splitting_coefficient_α_eV_Å": 0}, "structure": {"cell": {"a": 4.183, "b": 13.744, "c": 10.691}, "sites": [["K", "4c", 0, 0.2579, 0.25], ["Ag", "4c", 0, 0.5414, 0.25], ["Th", "4a", 0, 0, 0], ["S", "4c", 0, 0.9321, 0.25], ["S", "8f", 0, 0.3689, 0.5476]], "relaxed_in": "r²SCAN+rVV10", "starting_structure": "a calculated one from the Open Quantum Materials Database"}, "ground_state": {"method": "r²SCAN+rVV10", "program": "dft", "energy_above_hull_meV_per_atom": 0, "magnetic_order": "none"}, "notes_on_the_results": {"notes": ["Without the coupling, neither edge is a threefold level that lies clear of the other bands, so no split-off energy is given."]}, "run_times": {"this_property": ["r²SCAN single point, 2 runs (12 atoms): 6 s (48 k-points) and 19 s (144 k-points) on 4 vCPUs (AMD EPYC).", "r²SCAN single point with band energies, 2 runs (12 atoms, 48 k-points): 6 s (bands at 8 k-points) and 11 s (bands at 52 k-points) on 4 vCPUs (AMD EPYC).", "r²SCAN+SOC single point with band energies (12 atoms, 48 k-points, with a search for the band edges over many further k-points): 15 s on 16 vCPUs (AMD EPYC).", "Together these used 6.8 vCPU-minutes."]}}